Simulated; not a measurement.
{"material": "amorphous SiO₂/largely crystalline HfO₂ with an oxide layer of 75% Sn and 25% Sc", "family": "dipole layers between amorphous silica and largely crystalline hafnia", "design": {"dopant": "Sc", "codopant": "Sn", "share": 75}, "added_cations_1e14_per_cm2": {"Sc": 1.81, "Sn": 5.44}, "method": "Learned potentials made this structure. NEP89 quenched the two films, and PET-MAD relaxed them, and then, with every mass set to 25 u, melted the middle of the stack at 5000 K, held it at 3200 K for 4.5 ps, cooled it to 1400 K in 9 ps and then to 100 K, and relaxed it. r²SCAN at 500 eV (PAW, Γ point, dipole correction) then relaxed it for up to 12 steps, towards 0.12 eV/Å. Atoms tagged 0 stayed where the potentials put them, and those tagged 2 moved as one body. The undoped stacks' and crystalline oxides' values were calculated beforehand in the DFT code, with the same PAW files. A threshold shift is the vacuum step of a blank, which is the same stack with a layer of HfO₂, less this stack's.", "check_against_measurements": "This method missed its check: for six elements, differences between mean shifts were 0.32 V off, where 0.25 was allowed and predicting no change gives 0.44. That supports a large change's direction, and not its size. The other quantities are unchecked. Measured with Sc alone, in other stacks: −0.05 V for a whole film of its oxide, with fixed charge taken out (Adachi et al., ECS Transactions 11(4), 157, 2007). No measured shift was compared for Sn.", "limits": "There is no silicon channel, gate metal or fixed charge, and the layer was put at the interface by hand. The potentials have no explicit long-range electrostatics. PET-MAD's energies favour large dipoles more than r²SCAN's do, so it probably exaggerates differences between layers. The slab's free faces can set its gap. The melt's height is fixed by an assumed volume for each oxide, which the added thickness mostly repeats.", "note": "This is one small glass. Its step scatters from glass to glass by 0.6 to 1.2 V, depending on the layer, so only the mean of many is a prediction. A state's shares are as the DFT code divides it among the atoms, and another division would give other shares.", "zero_of_the_shifts": "The blank only adds HfO₂ to HfO₂, which should shift nothing, yet its vacuum step lies 0.26 ± 0.05 V from that of the stack with no layer, for an unknown cause. So the zero of these shifts is unsure by about that much, and those from the blank were mostly more negative than the measured ones. This layer's mean shift is negative from the blank and positive from the stack with no layer, so the calculation doesn't show which way it moves a threshold.", "threshold_shift_of_all_cells_V": {"mean": -0.063, "standard_error": 0.071, "cells": 120, "mean_from_the_stack_with_no_layer": 0.221}, "r2SCAN": {"vacuum_step_hafnia_less_silica_eV": -1.015, "slab_gap_eV": 3.193, "highest_filled_state_shares": {"O": 0.94, "Si": 0.0, "Hf": 0.05, "Sn": 0.0, "Sc": 0.0}, "lowest_empty_state_shares": {"O": 0.6, "Si": 0.02, "Hf": 0.06, "Sn": 0.32, "Sc": 0.01}, "threshold_shift_V": -0.826, "largest_force_left_eV_per_angstrom": 0.339, "dopants": {"Sc": {"effective_coordination_number": 5.49, "oxygen_bond_angstrom": 2.093, "share_of_its_oxygens_on_Si": 0.27, "share_of_its_oxygens_on_Hf": 0.64}, "Sn": {"effective_coordination_number": 4.97, "oxygen_bond_angstrom": 2.04, "share_of_its_oxygens_on_Si": 0.38, "share_of_its_oxygens_on_Hf": 0.54}}, "Si_O_Si_bridges": 41, "oxygens_on_one_Si": 15, "O_O_bonds": 0}, "structure_from_the_learned_potentials": {"cell_angstrom": [10.5, 10.5, 29.0], "elements": "O Si O Si O O Si Si O Si O Si O O O O Si O O O O Si Si O O O Si O O O O O Si O O O O Si O O O O Si O O Si Si Si O O O Si O O Si O O O O O O Si Si O O O O O Si Si Si Si O Hf O O Hf O O O Hf Hf O O O Hf O Hf O Hf O O Hf O O O O Hf O O O O O Hf Hf O O Hf Hf O O Hf Hf O Hf O O Hf O O O O O O O O Hf O Hf O Hf O O O O O O Hf O O O Hf Hf Hf O O O O O Sn Sc Sn Sn Sc O O Sn O O O O Sn O O O O Sn", "tags": "00111000011111000101011110011001010101110110101111110011011000000000001111222222211212111121222212111111212122222222212111122221112212121111211111111111111111111111111", "positions_angstrom": [[10.264, 2.8, 5.365], [2.263, 7.018, 6.91], [7.596, 4.333, 11.414], [9.782, 1.595, 11.184], [1.383, 7.364, 14.413], [3.798, 2.827, 8.155], [10.419, 5.594, 7.405], [8.931, 3.667, 5.874], [3.517, 6.931, 5.907], [2.14, 0.132, 15.233], [4.52, 0.936, 10.068], [4.314, 2.483, 9.65], [9.862, 4.937, 12.66], [4.086, 8.923, 9.734], [2.628, 7.058, 8.49], [5.298, 7.05, 7.73], [6.586, 6.3, 8.323], [0.249, 0.39, 10.733], [7.691, 7.498, 8.388], [8.92, 6.484, 10.598], [1.378, 5.684, 6.726], [10.282, 3.526, 13.334], [4.312, 1.978, 14.272], [9.228, 2.371, 9.854], [2.321, 9.503, 16.453], [4.754, 1.205, 6.213], [3.985, 2.627, 6.55], [6.51, 9.557, 10.585], [0.753, 3.627, 14.657], [5.816, 10.239, 8.184], [1.142, 0.468, 5.995], [1.175, 10.116, 14.086], [9.658, 3.0, 8.435], [3.313, 2.712, 13.195], [2.437, 2.69, 6.002], [2.348, 4.926, 12.543], [10.167, 6.987, 8.182], [8.568, 5.549, 11.902], [5.763, 3.192, 9.872], [8.494, 0.964, 12.023], [7.506, 3.908, 5.088], [1.507, 8.515, 10.443], [5.253, 10.025, 9.7], [3.308, 9.922, 7.305], [0.2, 2.573, 12.085], [5.055, 7.336, 6.143], [0.467, 9.58, 9.849], [9.053, 7.419, 9.273], [6.205, 5.784, 9.81], [10.371, 8.849, 16.556], [9.435, 8.925, 9.777], [6.106, 4.479, 10.782], [1.452, 8.335, 6.402], [1.031, 9.946, 8.402], [2.92, 7.832, 9.94], [3.201, 3.163, 10.614], [5.306, 8.948, 5.92], [3.36, 6.977, 11.229], [1.391, 1.403, 15.948], [5.923, 6.235, 5.278], [10.247, 4.506, 8.587], [1.723, 9.815, 6.98], [6.281, 4.722, 5.849], [6.855, 5.044, 7.338], [4.933, 3.802, 5.921], [8.547, 2.899, 7.257], [9.44, 5.187, 6.184], [0.447, 2.175, 7.85], [0.943, 2.064, 6.281], [4.836, 10.209, 6.878], [3.45, 3.865, 12.054], [7.711, 6.277, 14.684], [0.498, 2.893, 19.634], [2.353, 1.84, 19.831], [0.654, 6.559, 23.849], [0.649, 9.001, 23.91], [9.404, 2.613, 23.488], [2.4, 6.608, 21.89], [4.15, 6.558, 23.847], [2.401, 1.36, 21.906], [2.4, 7.854, 23.479], [3.924, 9.566, 18.494], [7.739, 6.332, 13.037], [9.401, 9.333, 22.097], [4.537, 8.471, 16.783], [5.903, 2.613, 23.488], [6.158, 0.374, 15.559], [5.766, 1.554, 19.831], [9.615, 3.417, 17.241], [2.702, 6.79, 19.626], [5.898, 6.612, 21.889], [6.848, 9.762, 13.485], [0.653, 5.195, 22.372], [2.401, 4.078, 22.091], [7.652, 9.001, 23.912], [0.652, 3.757, 23.907], [7.509, 7.492, 18.983], [9.401, 7.856, 23.481], [5.622, 0.345, 18.217], [7.425, 2.411, 18.744], [2.198, 8.691, 19.219], [8.993, 7.124, 15.249], [3.275, 5.709, 15.058], [9.345, 1.455, 19.743], [4.151, 10.447, 22.388], [0.496, 0.324, 20.182], [9.404, 6.608, 21.893], [7.451, 1.209, 14.119], [7.653, 10.449, 22.391], [5.903, 4.083, 22.093], [7.653, 1.315, 23.865], [2.402, 2.61, 23.488], [0.651, 10.447, 22.389], [9.405, 4.079, 22.089], [7.655, 5.195, 22.37], [0.655, 1.314, 23.865], [4.15, 8.999, 23.909], [7.351, 0.475, 17.183], [4.153, 1.313, 23.864], [0.704, 5.716, 20.026], [4.12, 5.441, 20.248], [7.348, 9.022, 16.715], [9.91, 8.359, 18.988], [5.903, 9.337, 22.101], [7.655, 3.758, 23.903], [5.902, 1.364, 21.906], [5.901, 7.855, 23.479], [4.541, 7.772, 19.355], [5.685, 8.891, 15.135], [8.993, 0.279, 15.189], [4.151, 5.194, 22.372], [2.4, 9.333, 22.097], [7.699, 5.336, 20.341], [9.402, 1.36, 21.907], [4.142, 2.674, 19.74], [7.65, 6.56, 23.843], [9.477, 0.71, 17.838], [9.96, 1.901, 15.875], [6.218, 5.052, 18.015], [4.943, 4.58, 11.927], [4.151, 3.756, 23.904], [9.171, 6.756, 19.871], [8.84, 7.817, 17.181], [5.97, 6.238, 19.563], [6.389, 7.09, 15.052], [5.745, 2.037, 13.561], [7.687, 0.391, 20.275], [2.254, 6.494, 17.665], [9.482, 8.619, 12.612], [2.525, 3.955, 15.599], [0.746, 9.729, 18.219], [2.839, 6.761, 13.139], [2.822, 7.526, 15.998], [10.304, 8.746, 14.433], [4.171, 2.904, 15.603], [3.629, 0.53, 14.643], [7.606, 3.953, 17.193], [4.222, 0.109, 20.309], [2.001, 3.758, 17.477], [7.727, 4.837, 15.389], [9.099, 2.675, 14.08], [0.429, 4.515, 18.351], [7.661, 2.218, 16.109], [9.391, 5.833, 18.018], [2.478, 0.609, 18.369], [3.942, 8.112, 14.203], [7.956, 9.467, 11.864]]}, "structure_after_r2SCAN": {"cell_angstrom": [10.5, 10.5, 29.0], "elements": "O Si O Si O O Si Si O Si O Si O O O O Si O O O O Si Si O O O Si O O O O O Si O O O O Si O O O O Si O O Si Si Si O O O Si O O Si O O O O O O Si Si O O O O O Si Si Si Si O Hf O O Hf O O O Hf Hf O O O Hf O Hf O Hf O O Hf O O O O Hf O O O O O Hf Hf O O Hf Hf O O Hf Hf O Hf O O Hf O O O O O O O O Hf O Hf O Hf O O O O O O Hf O O O Hf Hf Hf O O O O O Sn Sc Sn Sn Sc O O Sn O O O O Sn O O O O Sn", "tags": "00111000011111000101011110011001010101110110101111110011011000000000001111222222211212111121222212111111212122222222212111122221112212121111211111111111111111111111111", "positions_angstrom": [[10.264, 2.8, 5.365], [2.263, 7.018, 6.91], [7.577, 4.408, 11.45], [9.891, 1.681, 11.136], [1.359, 7.375, 14.296], [3.798, 2.827, 8.155], [10.419, 5.594, 7.405], [8.931, 3.667, 5.874], [3.517, 6.931, 5.907], [2.095, 0.289, 14.916], [4.57, 0.946, 10.061], [4.324, 2.49, 9.672], [9.904, 5.19, 12.501], [4.05, 8.955, 9.718], [2.628, 7.058, 8.49], [5.298, 7.05, 7.73], [6.586, 6.3, 8.323], [0.335, 0.457, 10.706], [7.691, 7.498, 8.388], [8.94, 6.516, 10.475], [1.378, 5.684, 6.726], [10.394, 3.795, 13.137], [4.63, 1.996, 14.457], [9.218, 2.387, 9.837], [2.211, 9.702, 16.181], [4.754, 1.205, 6.213], [3.985, 2.627, 6.55], [6.499, 9.495, 10.538], [0.766, 3.905, 14.512], [5.816, 10.239, 8.184], [1.142, 0.468, 5.995], [1.217, 10.2, 13.737], [9.658, 3.0, 8.435], [3.376, 2.978, 13.523], [2.437, 2.69, 6.002], [2.288, 4.941, 12.431], [10.167, 6.987, 8.182], [8.544, 5.683, 11.791], [5.745, 3.248, 9.9], [8.579, 1.073, 11.941], [7.506, 3.908, 5.088], [1.49, 8.515, 10.448], [5.243, 10.021, 9.686], [3.308, 9.922, 7.305], [0.297, 2.744, 11.954], [5.055, 7.336, 6.143], [0.477, 9.61, 9.855], [9.062, 7.495, 9.218], [6.201, 5.82, 9.816], [10.22, 9.313, 16.197], [9.437, 9.004, 9.705], [6.08, 4.538, 10.809], [1.452, 8.335, 6.402], [1.031, 9.946, 8.402], [2.904, 7.846, 9.921], [3.253, 3.048, 10.761], [5.306, 8.948, 5.92], [3.379, 6.973, 11.174], [1.325, 1.599, 15.532], [5.923, 6.235, 5.278], [10.247, 4.506, 8.587], [1.723, 9.815, 6.98], [6.281, 4.722, 5.849], [6.855, 5.044, 7.338], [4.933, 3.802, 5.921], [8.547, 2.899, 7.257], [9.44, 5.187, 6.184], [0.447, 2.175, 7.85], [0.943, 2.064, 6.281], [4.836, 10.209, 6.878], [3.472, 3.881, 12.136], [7.565, 6.676, 14.395], [0.412, 3.479, 19.29], [2.265, 2.38, 19.375], [0.592, 7.148, 23.483], [0.587, 9.59, 23.544], [9.342, 3.202, 23.121], [2.338, 7.198, 21.524], [4.088, 7.147, 23.481], [2.339, 1.95, 21.54], [2.338, 8.444, 23.113], [3.848, 10.038, 18.18], [7.686, 6.638, 12.761], [9.338, 9.922, 21.731], [4.465, 8.762, 16.563], [5.841, 3.202, 23.122], [5.931, 0.947, 15.226], [5.676, 2.053, 19.453], [9.556, 3.966, 16.912], [2.612, 7.287, 19.395], [5.836, 7.202, 21.523], [6.79, 10.13, 13.326], [0.591, 5.785, 22.006], [2.339, 4.668, 21.724], [7.59, 9.59, 23.546], [0.59, 4.347, 23.54], [7.428, 8.017, 18.598], [9.339, 8.446, 23.114], [5.56, 0.791, 17.868], [7.331, 2.945, 18.394], [2.094, 9.126, 18.842], [8.848, 7.488, 14.995], [3.328, 5.803, 14.939], [9.311, 2.037, 19.417], [4.089, 11.037, 22.022], [0.453, 0.896, 19.812], [9.342, 7.198, 21.527], [7.501, 1.646, 13.767], [7.59, 11.038, 22.024], [5.841, 4.673, 21.727], [7.59, 1.905, 23.499], [2.34, 3.2, 23.122], [0.589, 11.037, 22.023], [9.343, 4.668, 21.722], [7.593, 5.784, 22.003], [0.593, 1.903, 23.499], [4.087, 9.588, 23.542], [7.296, 0.994, 16.834], [4.09, 1.902, 23.498], [0.626, 6.244, 19.717], [4.064, 5.951, 19.891], [7.162, 9.536, 16.321], [9.766, 8.931, 18.649], [5.84, 9.926, 21.734], [7.593, 4.347, 23.537], [5.84, 1.954, 21.54], [5.838, 8.444, 23.113], [4.44, 8.302, 19.126], [5.518, 9.329, 14.876], [8.781, 0.77, 15.07], [4.089, 5.784, 22.005], [2.338, 9.923, 21.731], [7.634, 5.904, 19.973], [9.34, 1.949, 21.541], [4.068, 3.179, 19.333], [7.588, 7.15, 23.477], [9.426, 1.242, 17.52], [9.933, 2.346, 15.676], [6.147, 5.6, 17.654], [4.904, 4.69, 11.931], [4.089, 4.345, 23.538], [9.134, 7.273, 19.503], [8.67, 8.332, 16.856], [5.902, 6.782, 19.212], [6.272, 7.555, 14.667], [5.722, 2.369, 13.284], [7.63, 0.966, 19.914], [2.048, 6.725, 17.452], [9.504, 8.758, 12.422], [2.664, 3.934, 15.357], [0.658, 10.193, 17.85], [2.862, 6.755, 13.064], [2.821, 7.706, 15.814], [10.403, 8.796, 14.187], [4.32, 2.922, 15.778], [3.672, 0.596, 14.475], [7.517, 4.434, 16.882], [4.137, 0.634, 19.944], [1.905, 3.934, 17.203], [7.524, 5.233, 15.059], [9.12, 3.018, 13.815], [0.471, 5.09, 17.931], [7.569, 2.723, 15.798], [9.391, 6.391, 17.656], [2.401, 1.057, 17.976], [3.819, 8.282, 14.018], [7.92, 9.579, 11.824]]}, "run_times": ["melt and quench of 2 cells with the learned potential PET-MAD, 64 runs (167 atoms): 2,119 to 5,516 s each on 4 vCPUs (AMD EPYC, Intel Xeon).", "r²SCAN relaxation, 127 runs (167 atoms): 116 to 1,240 s each on 16 vCPUs (AMD EPYC, Intel Xeon).", "HSE06 single point, 4 runs (167 atoms): 439 to 842 s each on 16 vCPUs (AMD EPYC, Intel Xeon)."]}